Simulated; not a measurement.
{"formula": "LaCeCu2O2S2", "space_group": "P4mm", "property": "band gap", "method": {"name": "HSE06, without phonons or spin–orbit coupling", "program": "dft", "known_error": "We have no test on such magnets, and in our tests on 44 magnetic insulators of 3d metals HSE06 missed the measured gap by 0.7 eV on average."}, "notes": ["The remaining notes are on the crystal's structure and ground state.", "r²SCAN leaves the 4f electron of trivalent Ce at the Fermi level, which can make an insulator a metal. A partly filled 4f shell has several states in r²SCAN, and a calculation can end in one that is up to 0.1 eV per atom above the lowest.", "r²SCAN can choose the wrong magnetic order, or give one to a crystal that really has none."], "caution": "The crystal's structure or ground state is in some doubt; see the notes after the results.", "structure": {"cell": {"a": 3.959, "c": 8.508}, "sites": [["La", "1a", 0, 0, 0], ["Ce", "1b", 0.5, 0.5, 0.2963], ["Cu", "2c", 0.5, 0, 0.6462], ["O", "2c", 0.5, 0, 0.1512], ["S", "1a", 0, 0, 0.4883], ["S", "1b", 0.5, 0.5, 0.8084]], "relaxed_in": "r²SCAN", "starting_structure": "a calculated one from the Open Quantum Materials Database"}, "values": {"band_gap_eV": 2.7, "gap_type": "direct", "valence_top_at": "Γ", "conduction_bottom_at": "Γ", "least_direct_gap_eV": 2.7}, "ground_state": {"method": "r²SCAN", "program": "dft", "energy_above_hull_meV_per_atom": null, "band_gap_eV": 0.32, "magnetic_order": "ferromagnetic", "kind_of_order_is_decided_in_this_method": false}, "notes_on_the_results": {"notes": ["Both edges belong to the majority spin.", "The valence bands are as high at Z, to within 0.01 eV.", "The remaining notes are on the crystal's structure and ground state.", "The magnetic order is undecided, since the lowest states are too close to rank with confidence.", "The gap depends on the order: in r²SCAN and on the same k-points, another state, with opposed spins and no net moment, has a gap that is 0.17 eV wider.", "An order of the f orbitals shifts atoms by up to 0.02 Å, which is averaged out in the structure that is given.", "The f electrons can settle in several states here, and a plain start needn't reach the lowest. So after a first relaxation and search of the magnetic orders, the DFT code searched for it, on coarse settings and with no symmetry imposed. The r²SCAN structure and order were then found again, starting from that search's orbitals, which may have less symmetry than the structure that is given. A lower state may still exist, as in a larger cell. The crystal isn't compared with competing phases, since their orbitals weren't searched in that way."]}, "run_times": {"this_property": ["HSE06 single point with band energies, with its SCF unconverged, 3 runs (8 atoms, 60 k-points, bands at 6 k-points, spin-polarised): 73 s to 8.2 min each on 16 vCPUs (Intel Xeon), summing to 11 min.", "HSE06 single point with band energies, 3 runs (8 atoms, 60 k-points, bands at 6 k-points, spin-polarised): 5.2 to 62 min each on 16 vCPUs (Intel Xeon), summing to 99 min.", "PBEsol+U single point (8 atoms, 16 k-points, spin-polarised): 41 s on 4 vCPUs (Intel Xeon).", "PBEsol+U single point (8 atoms, 16 k-points, spin-polarised): 8 s on 16 vCPUs (Intel Xeon).", "PBEsol+U search for the lowest filling of the orbitals (8 atoms, 16 k-points, spin-polarised, light settings): 50 s on 4 vCPUs (Intel Xeon).", "Together these used 29 vCPU-hours."]}}